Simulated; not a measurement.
{"material": "amorphous Sb₃₁Ge₂₂Se₄₇", "nominal_atomic_percent": {"Ge": 22.0, "Sb": 31.0, "Se": 47.0}, "how_its_cells_were_made": "A learned potential (a NEP) cooled 6 melts of about 100 atoms (starting temperature 1200 K) at 0.7 K/ps, under 0.3 GPa, and another, PET-MAD, annealed them. VASP, in r²SCAN+rVV10 without spin, then relaxed each glass's atoms and volume at 0 K. The melts were cooled under a load, which was chosen to bring six trial glasses near their measured densities. So fast a quench leaves more disorder than a real glass has, and the composition may really crystallise or unmix.", "cell": "Number 3 of 6. One cell's values scatter about the glass's.", "atoms_in_the_cell": {"Ge": 22, "Sb": 30, "Se": 46}, "structure": {"method": "A learned potential's quench, last relaxed in r²SCAN+rVV10 by our DFT code.", "cubic_cell_side_angstrom": 14.187, "positions_angstrom": {"Ge": [[13.6, 0.9, 5.82], [0.48, 9.27, 6.08], [10.49, 4.26, 2.18], [11.36, 2.17, 3.19], [5.8, 7.64, 2.63], [8.11, 7.34, 8.46], [0.07, 3.07, 12.16], [3.71, 2.86, 13.65], [2.81, 1.98, 10.19], [10.43, 1.64, 13.07], [8.14, 7.03, 2.21], [9.3, 10.87, 4.58], [4.93, 0.96, 2.2], [7.17, 10.79, 9.06], [0.57, 11.15, 3.01], [13.94, 10.98, 9.72], [9.1, 3.81, 5.6], [2.96, 13.42, 5.15], [13.0, 12.6, 5.85], [1.8, 5.51, 6.62], [10.11, 0.73, 7.23], [5.16, 9.5, 8.62]], "Sb": [[1.19, 0.24, 8.92], [10.85, 4.99, 7.23], [4.32, 4.61, 4.51], [12.05, 6.49, 2.53], [7.38, 3.51, 9.34], [8.69, 13.88, 13.82], [3.65, 12.11, 11.11], [12.77, 5.91, 5.25], [10.13, 8.67, 2.8], [10.28, 7.85, 12.57], [5.92, 11.67, 5.46], [10.88, 12.19, 7.33], [6.4, 3.12, 13.42], [12.42, 11.51, 14.07], [6.45, 0.49, 12.2], [3.01, 4.68, 10.31], [4.34, 7.72, 13.32], [6.85, 11.65, 1.18], [12.08, 8.54, 6.26], [8.08, 6.39, 13.76], [4.82, 10.1, 2.54], [9.53, 12.32, 11.5], [9.97, 9.97, 0.28], [0.05, 6.64, 9.69], [8.48, 0.45, 10.08], [3.83, 13.3, 8.4], [12.62, 6.38, 13.38], [8.06, 4.57, 3.23], [0.27, 8.34, 12.32], [13.82, 0.79, 0.61]], "Se": [[7.21, 12.68, 7.59], [12.25, 1.86, 7.54], [0.17, 10.14, 0.86], [1.85, 7.83, 7.49], [4.94, 1.36, 9.28], [2.69, 1.07, 12.44], [2.41, 4.79, 12.86], [4.86, 0.83, 4.53], [11.43, 0.35, 1.69], [12.66, 0.83, 12.42], [7.01, 11.54, 11.3], [12.12, 7.91, 8.81], [1.06, 12.55, 11.27], [0.8, 11.6, 6.81], [5.53, 4.72, 10.9], [12.59, 4.92, 11.14], [1.61, 9.21, 3.98], [7.37, 9.54, 5.23], [3.06, 2.38, 1.7], [4.05, 10.29, 6.72], [1.6, 13.28, 3.04], [9.64, 1.47, 4.75], [10.3, 3.9, 13.98], [3.47, 9.85, 0.35], [1.77, 5.31, 4.28], [7.03, 3.29, 6.73], [6.78, 8.56, 13.16], [10.09, 2.35, 10.76], [8.19, 12.61, 3.2], [9.13, 6.83, 6.37], [12.55, 11.38, 3.84], [4.67, 13.19, 0.89], [12.3, 12.84, 9.42], [0.2, 4.39, 7.93], [1.73, 1.28, 6.34], [9.11, 9.45, 9.01], [8.88, 5.63, 9.93], [3.87, 4.5, 7.09], [13.98, 3.37, 0.45], [4.56, 6.15, 1.21], [13.57, 2.44, 3.99], [5.75, 7.24, 8.37], [3.57, 9.58, 10.4], [12.61, 10.1, 11.81], [5.27, 6.98, 4.86], [6.98, 1.95, 1.6]]}}, "density": {"method": "The volume that VASP's r²SCAN+rVV10 gave after the learned potential's quench.", "known_error": "It was about 4% under the measured density in 32 chalcogenide glasses and films.", "g_per_cm3": 5.17}, "thermal_conductivity": {"method": "Calculated by the harmonic theory of Allen and Feldman, in r²SCAN+rVV10 without spin, by our plane-wave PAW DFT code. That relaxed the cell's atoms again at its volume, to 0.003 eV/Å, and found its force constants by perturbation theory, at 300 eV and Γ. They were interpolated to 4×4×4 wavevectors, with the long-ranged forces of the Born charges. A mode's diffusivity sums its couplings to the others by the heat flux, and we gave that sum's delta function a Gaussian's standard deviation of 0.37 meV, which is four spacings of the lower half of the modes. The modes have Bose–Einstein statistics, and the structure is frozen at every temperature. Anharmonicity, the long free paths of sound waves, any electrons' heat and a film's interfaces are left out.", "known_error": "It usually reads low, and it failed its check on changes. For about 35 chalcogenide glasses and films at room temperature, it gave a median of about 0.75 of the measured value, and 0.6 to 1.15 for eight in ten. Most bulk selenides read about 0.7, as did Ge₂Sb₂Te₅, the best-measured film, while one laboratory's films and two Te-rich glasses mostly read high. It followed the changes among bulk Ge–Ga–Se glasses, but among like tellurides it did worse than assuming none. Other temperatures are unchecked, and many such glasses soften or crystallise below 600 K.", "at_300_k_w_per_m_k": 0.148, "along_x_y_and_z_at_300_k_w_per_m_k": [0.145, 0.15, 0.15], "by_temperature_w_per_m_k": {"100 K": 0.136, "150 K": 0.143, "200 K": 0.146, "250 K": 0.148, "300 K": 0.148, "400 K": 0.149, "500 K": 0.15, "600 K": 0.15}}, "dielectric_response": {"method": "Perturbation theory in r²SCAN+rVV10 by our DFT code, on one shifted k-point, with the ions' part from the harmonic modes at Γ. One soft mode can dominate that part in a cell.", "known_error": "These weren't checked against measurements, and defect levels in a quenched cell's gap can inflate them. In 99 chalcogenide cells the electronic constant was a median 6% above that of a method in VASP, and the static one 9%. In this cell, the program warned that the k-points may be too few for this response.", "electronic_dielectric_constant": 12.6, "static_dielectric_constant": 19.7, "mean_born_charges_e": {"Ge": 2.17, "Sb": 1.41, "Se": -1.95}}, "run_times": ["r²SCAN+rVV10 relaxation, perturbation theory with a field and Allen–Feldman sums in our DFT code (98 atoms): 1,026 s on 16 vCPUs (AMD EPYC)."]}